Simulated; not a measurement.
{"formula": "AgCuIn2S4", "space_group": "I-4", "property": "piezoelectric response", "method": {"name": "r²SCAN, from the Berry phases and stresses of strained cells, the Born charges and the vibrations at Γ, at 0 K", "program": "dft", "known_error": "In our tests of r²SCAN on three crystals like wurtzite, d₃₃ was 2 to 20% from the measured one, and a soft crystal's coefficients, or those whose electrons' and atoms' parts largely cancel, can be much further off."}, "notes": ["The coefficients are the independent ones of one domain, in Voigt's notation, with x along a and y in the plane of a and b. e is for a held strain, and d for a free crystal.", "The remaining notes are on the crystal's structure and ground state.", "r²SCAN puts Cu's and Ag's filled d levels too high, so such a compound's gap is typically 0.6 to 1.1 eV too narrow, and can close."], "structure": {"cell": {"a": 5.67, "c": 11.361}, "sites": [["Ag", "2a", 0, 0, 0], ["Cu", "2c", 0, 0.5, 0.25], ["In", "2b", 0, 0, 0.5], ["In", "2d", 0, 0.5, 0.75], ["S", "8g", 0.2318, 0.2588, 0.3668]], "relaxed_in": "r²SCAN", "starting_structure": "a calculated one from the Materials Project"}, "values": {"largest_longitudinal_e_C_per_m2": 0.32, "largest_longitudinal_d_pC_per_N": 5.7, "largest_shear_d_pC_per_N": 10.0, "size_of_hydrostatic_d_pC_per_N": 0.0, "largest_longitudinal_g_mV_m_per_N": 55.5, "largest_thickness_coupling_k2_percent": 1.0, "largest_shear_thickness_coupling_k2_percent": 2.8, "largest_clamped_film_e31f_C_per_m2": 0.32, "largest_harvesting_figure_GPa": 1.0, "e_C_per_m2": {"e14": -0.28, "e15": 0.03, "e31": 0.01, "e36": -0.28}, "d_pC_per_N": {"d14": -9.9, "d15": 1.0, "d31": 0.7, "d36": -9.4}, "elastic_constants_GPa": {"C11": 80.9, "C12": 57.8, "C13": 59.4, "C33": 85.4, "C44": 28.2, "C66": 29.9, "C16": 0.7}}, "ground_state": {"method": "r²SCAN", "program": "dft", "energy_above_hull_meV_per_atom": 6, "magnetic_order": "none"}, "notes_on_the_results": {"notes": ["The longitudinal e is largest in size along (x, y, z) = (0.55, 0.60, 0.58), at −0.32 C/m². Of that, +0.71 comes from the electrons with the atoms held, and −1.03 from the atoms' shifts.", "A plate's most nearly longitudinal thickness vibration has a coupling k² of up to 1.0%, with the plate's normal along (x, y, z) = (0.55, 0.61, 0.57). Along it, the static permittivity with the cell held is 11.2, and the stiffness against stretching is 105 GPa. A shear thickness vibration's k² is up to 2.8%, with the normal along (x, y, z) = (0.67, 0.74, 0.00).", "In a film that its substrate holds in the plane, the transverse coefficient e₃₁,f, which is the charge on its faces for a stretch in the plane, is up to 0.32 C/m² in size, with the film's normal along (x, y, z) = (0.59, 0.59, 0.56). The harvesting figure e₃₁,f²/ε is up to 1.0 GPa, with the normal along (x, y, z) = (0.57, 0.60, 0.56), where the film's relative permittivity is 11.3.", "In size, the largest longitudinal d is 5.7 pC/N, along (x, y, z) = (0.54, 0.61, 0.58). The largest voltage coefficient g of a plate with electrodes on its faces, which is d over the free crystal's permittivity, both along its normal, is 55.5 mV m/N, along (x, y, z) = (0.55, 0.61, 0.57). The largest shear coefficient of any cut is 10.0 pC/N in size, with the field along (x, y, z) = (0.67, 0.74, 0.00), and the shear in a plane that contains the field. The crystal isn't polar, so an equal pressure on all sides gives no polarisation."]}, "run_times": {"this_property": ["r²SCAN DFPT Γ-point phonons, permittivity and Born charges with their ground state (8 atoms, 200 k-points, 3,520-point k-mesh for the field's response in a reduced basis): 26 min on 32 vCPUs (Intel Xeon).", "r²SCAN single point with Berry-phase polarisation (8 atoms, 8×8×8 k-mesh): 92 s on 4 vCPUs (Intel Xeon).", "r²SCAN single point with Berry-phase polarisation, 4 runs (8 atoms, 8×8×8 k-mesh): 19 to 91 s each on 16 vCPUs, summing to 3.4 min.", "Together these used 15 vCPU-hours."]}}